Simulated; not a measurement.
{"formula": "Ge3Si13", "space_group": "P1", "property": "point defect", "of": {"defect": "As on Ge's site", "site": ["Ge", "1a", 0.8739, 0.5506, 0.7305]}, "method": {"name": "HSE06 supercell at one k-point, with the atoms held where r²SCAN left them after a search in PBEsol, and corrected for its size", "program": "VASP 6.6.1, with our DFT code for the band gap and the permittivities, and pydefect 0.10.1 for the correction"}, "notes": ["Only the nearest neighbours are listed, so longer bonds may be left out.", "A shallow level's depth isn't the hybrid's own, since the model takes its mass and permittivity from the study in r²SCAN."], "caution": "Some of these results are doubtful; see the notes after them.", "structure": {"cell": {"a": 6.714, "b": 10.254, "c": 10.255, "alpha": 81.78, "beta": 70.9, "gamma": 83.74}, "sites": [["Ge", "1a", 0, 0, 0], ["Ge", "1a", 0.0008, 0.3736, 0.8759], ["Ge", "1a", 0.3724, 0.6059, 0.046], ["Ge", "1a", 0.5001, 0.8155, 0.062], ["Ge", "1a", 0.8728, 0.6735, 0.3581], ["Ge", "1a", 0.8739, 0.5506, 0.7305], ["Si", "1a", 0.0004, 0.2499, 0.2506], ["Si", "1a", -0.0003, 0.8787, 0.3754], ["Si", "1a", 0.0002, 0.755, 0.7478], ["Si", "1a", 0.0025, 0.498, 0.4966], ["Si", "1a", 0.3723, 0.8614, 0.2995], ["Si", "1a", 0.3725, 0.7369, 0.6708], ["Si", "1a", 0.3736, 0.1109, 0.5464], ["Si", "1a", 0.3746, 0.2329, 0.1717], ["Si", "1a", 0.3747, 0.4839, 0.4215], ["Si", "1a", 0.378, 0.9884, 0.9176], ["Si", "1a", 0.3794, 0.3597, 0.7941], ["Si", "1a", 0.4931, 0.6882, 0.4384], ["Si", "1a", 0.4962, 0.5636, 0.8082], ["Si", "1a", 0.499, 0.0631, 0.3134], ["Si", "1a", 0.5004, 0.1896, 0.9363], ["Si", "1a", 0.5008, 0.3127, 0.5613], ["Si", "1a", 0.5001, 0.4338, 0.1894], ["Si", "1a", 0.5002, 0.9393, 0.6854], ["Si", "1a", 0.8718, 0.1713, 0.857], ["Si", "1a", 0.8725, 0.0487, 0.2369], ["Si", "1a", 0.8722, 0.4203, 0.1126], ["Si", "1a", 0.8748, 0.2968, 0.4835], ["Si", "1a", 0.8739, 0.9249, 0.6084], ["Si", "1a", 0.8776, 0.7947, 0.982], ["Si", "1a", 0.9948, 0.6234, 0.1228], ["Si", "1a", 0.9994, 0.1264, 0.6239]], "relaxed_in": "r²SCAN", "starting_structure": "a calculated one from the Open Quantum Materials Database"}, "values": {"host_band_gap_eV": 1.1, "stable_charges": [1, 0], "further_charges_may_be_stable": true, "transition_levels": [{"charges": "+1/0", "above_valence_band_eV": 1.08, "below_conduction_band_eV": 0.03, "kind": "shallow donor"}]}, "ground_state": {"method": "r²SCAN", "program": "our DFT code", "energy_above_hull_meV_per_atom": 5, "magnetic_order": "none"}, "notes_on_the_results": {"notes": ["Charges from +1 to −1 were calculated, in a supercell of 64 atoms whose images lie 10.3 Å apart. There, at one mean-value k-point, away from Γ, VASP relaxed ten defect structures with PBEsol, and then, with r²SCAN, the best at each charge that the defect held. A relaxation stops, often at its first step in the second functional, once it is predicted to gain under 4 meV more in the first or 8 meV in the second, and that gain is counted. One that runs out of steps may have up to 50 meV left. The size correction (after Kumagai and Oba) uses a static permittivity of 12.2. Of three sites it is on the one that is lowest at a charge of +1, by 0.00 and 0.02 eV in PBEsol. Its other charges were started only there, and on another site its levels may differ. Of the six sites that Ge has, only three were calculated.", "VASP then ran HSE06 on two of the defect's structures and on the perfect cell, with the atoms held. Those are the states that were stable in r²SCAN or might become so, and the hybrid hasn't tested any other charge. The valence-band top is the perfect cell's highest level, moved by r²SCAN's step from its k-point to the true top, and the gap of 1.1 eV is HSE06's by our DFT code.", "As the Fermi level rises through the gap, the defect's charge goes from +1 to 0. (+1/0) is shallow: no deeper state of its electron was found, and a hydrogen-like model with a calculated band mass of 0.28 free-electron masses binds it by roughly 0.026 eV. No negative state was found to be stable in the gap.", "Counting from the valence-band top, the study from r²SCAN's energies, in the same gap, has (+1/0) shallow, about 0.026 eV from the conduction-band bottom by a hydrogen-like model.", "At a charge of +1, it has 3 Si at 2.42 Å and 1 Ge at 2.49 Å, where Ge had 3 Si at 2.39 Å and 1 Ge at 2.44 Å.", "In HSE06 some of the charge is in a band at a charge of 0, so that state is left out.", "At a charge of −1 the extra electrons spread widely from each of the search's usual starting structures that settled in PBEsol, whose conduction band lies too low. So three distorted starting structures were relaxed again at a k-point where that band lies 0.25 eV higher. None gave a settled structure with those electrons localised in the gap. A DX centre isn't ruled out.", "These further numbers aren't settled. A state at a charge of 0 isn't counted, since some of the charge is in a band. If it is counted, then by HSE06's own states, at +1 and 0, (+1/0) lies 0.00 eV below the conduction-band bottom. The energy of so spread an electron depends on the cell. At its one k-point, the perfect crystal's lowest empty level lies 0.38 eV above the conduction-band bottom, and the electron gains up to 0.10 eV by exchange with itself.", "The remaining notes are on the crystal's structure and ground state.", "At its size, the gap in r²SCAN is typically 20 to 40% too narrow, by our tests, and can be under half the real one."], "on_the_method": {"known_error": "Twenty donors' levels were 0.13 eV from measured ones on average, but the eight deeper than 0.1 eV were 0.3 off and the worst 1.2."}}, "run_times": {"this_property": ["Our DFT code, r²SCAN single point (32 atoms, 18 k-points): 2.0 min on 4 vCPUs (AMD EPYC 7R43).", "Our DFT code, HSE06 single point with band energies (32 atoms, 18 k-points, bands at 7 k-points): 9.7 min on 32 vCPUs (AMD EPYC).", "Our DFT code, r²SCAN single point with band energies (32 atoms, 40 k-points, bands at 4 k-points): 44 s on 4 vCPUs (AMD EPYC 9R45).", "Our DFT code, r²SCAN DFPT Γ-point phonons, permittivity and Born charges with their ground state (32 atoms, 40 k-points, 105-point k-mesh for the density and further k-points of its own for the field's response): 8.2 min on 16 vCPUs (AMD EPYC).", "pydefect, finite-size charge corrections, 10 runs: 2 to 4 s each on 4 vCPUs, summing to 23 s.", "Its runs, timed or not, include those on the perfect crystal, and the semilocal search for the defect's structures."]}}